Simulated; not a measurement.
{"step": "Mo(N(CH3)2)3(NH)* → Mo(N(CH3)2)3N* + H*", "face": "β-Mo₂N(001)", "about": "Part of a network of reactions for the thermal atomic layer deposition of Mo2N on itself. The slab was cut from the crystal at rev-vdW-DF2's lattice (a = 4.244, c = 7.987 Å), and is 10.3 Å thick, with its lowest 67% of atoms held and Mo and N outermost. In rev-vdW-DF2 it had the lowest surface energy of 12 endings with the film's own formula, of 8 low-index faces that aren't polar, each in its smallest cell. In rev-vdW-DF2's tests of this slab with Cl, CO and an adatom, a finer k-mesh than the energies' moved an energy of adsorption by up to 0.03 eV (1.3%), a wider cell (where the site was the same) by 0.01 eV (0.4%), and more held layers by 0.01 eV (0.6%), where the percentages are of those energies' mean size. In rev-vdW-DF2 3.5% of the bulk crystal's phonon modes are imaginary, down to 125i cm⁻¹, so it may distort, though this slab didn't. By that functional's static energies this ending would take up more N wherever the film is stable, so a lone fragment here binds to a face that would probably be partly covered. Vibrations are taken on a rigid slab, so by the reduced mass the stretch of a bond to one of its N, other than H's, can be a quarter or more too low. The film is taken to be this form of the crystal, though it may grow in another, or be amorphous.", "method": "Plane-wave PAW DFT in our DFT code. rev-vdW-DF2 made the structures and vibrations, from starts that learned potentials proposed, and r²SCAN+rVV10, optB88-vdW and RPBE are single points on those structures. optB88-vdW is close kin to rev-vdW-DF2, so their agreement shows little, and RPBE has no dispersion, so it binds large fragments too weakly. A star marks what is adsorbed. Each fragment is alone in its cell on a clean face, where a film that grows is crowded and rough. Energies are electronic, with no zero-point energy unless they say so. The slab is Mo108N54, with its lowest 108 atoms held, in a cell of 1.62 nm² by 30 Å, with a dipole correction. Its k-mesh is 2×2 shifted for structures and 2×2 shifted for energies, which are extrapolated from a Gaussian smearing of 0.2 eV. Each energy had a search for lower electronic states. rev-vdW-DF2's also tested for a magnet, and the other methods have spin only where it found one. Wavenumbers are with the slab held still, so by the reduced mass the stretch of a bond to one of its atoms is too low, by up to about half where that atom is much the lighter. Reactants and products are each at their lowest found, and apart, from runs that aren't among those timed here. Atoms count as bonded within 1.22 times the sum of their covalent radii plus 0.1 Å, and hollows of different stacking aren't told apart.", "search": "The learned potential PET-MAD began 18 scans and 40 guesses with the bonds half made, and refined the lowest, which it also tried at 24 other places. Another learned potential climbed from 32 copies of the lowest tops. DFT tried 2 of the lowest paths, and a lower one may exist. Moves between sites and conformers are taken to be faster than the step. One calculator jumped between all these structures, which is the likely cause of any warning on its trajectory's energy.", "known_errors": ["Against 15 barriers of small molecules on Ru, Rh, Ir and NiAl, derived from measurements (three are those of functionals that match molecular beams, one of them RPBE), the mean absolute error was 0.41 eV (46% of the mean size) in rev-vdW-DF2, 0.50 (55%) in r²SCAN+rVV10, 0.35 (39%) in optB88-vdW and 0.16 (18%) in RPBE. On average rev-vdW-DF2 put the 7 from the gas 0.56 eV (77%) too low, the 5 splittings on the surface 0.29 eV (31%) too low and the 3 recombinations 0.28 eV (22%) too high. In rev-vdW-DF2, 29 differences between them of over 0.2 eV (0.87 on average) were 58% off, and 86% had the right sign. So rev-vdW-DF2 missed our pass mark (0.2 eV and 25%, with differences under 50% off and 85% right in sign). RPBE met it. Trends between faces are barely tested. No measured case had a halogen, a precursor or a large ligand, or was on Mo or a silicide.", "In all 26 whole reactions that were checked against tabulated enthalpies (of metal halides, carbonyls and RuO₄), all four methods put the way from the gaseous precursor to the film too far uphill, by a mean 1.6 to 1.9 eV a molecule (47% to 57% of the mean size). Their spread doesn't show this error, and how it's shared among the steps is unknown.", "A random 162 steps were searched again on PET-MAD alone, about three times as hard and from another seed. In rev-vdW-DF2 its top was over 0.1 eV lower (about 14% of a typical barrier) in 24, and that much higher in 11. Only 10 of the lower ones were converged saddles that lead to the products, and those were at most 0.5 eV lower.", "As a test of the program alone, VASP made r²SCAN+rVV10 single points on the same structures for 1099 steps of smaller fragments without spin. Its barriers differed from our DFT code's by a mean 0.004 eV (0.6% of their mean size), and by at most 0.03."], "outcome": "The top is a saddle that was converged on DFT's forces, with a negative curvature along its mode. DFT relaxations from its two sides gave the structures before and after it. Those could stop at 0.05 eV/Å, so either may be a shelf and no true minimum.", "top_above_the_reactants_eV": {"rev-vdW-DF2": 0.96, "r²SCAN+rVV10": 1.01, "optB88-vdW": 0.99, "RPBE": 0.87, "range": "0.14 eV, 15% of their mean size (0.05 eV without RPBE)"}, "reaction_energy_eV": {"rev-vdW-DF2": -0.19, "r²SCAN+rVV10": -0.17, "optB88-vdW": -0.14, "RPBE": -0.3, "range": "0.16 eV, 80% of their mean size (0.05 eV without RPBE)", "signs": "agree"}, "rates": {"about": "By transition-state theory, at kT/h over the highest in free energy of the top and the two sides, with no tunnelling, diffusion or count of equivalent paths. Where two fragments meet, a constant is per site, and is to be multiplied by both coverages. The adsorbate's atoms vibrate harmonically on a rigid slab, with imaginary modes and those under 50 cm⁻¹ raised to that, which understates the entropy of what is loosely bound.", "°C": [200, 300, 400], "forward": {"rev-vdW-DF2_zero_point_change_to_the_top_eV": -0.16, "rev-vdW-DF2_prefactor_over_the_top_at_300_°C_per_s": "2.0e+13", "log10_rate_constant_per_s": {"rev-vdW-DF2": [4.8, 6.3, 7.4], "r²SCAN+rVV10": [4.2, 5.8, 7.0], "optB88-vdW": [4.5, 6.1, 7.2], "RPBE": [5.7, 7.1, 8.1], "range": [1.5, 1.3, 1.1], "range_without_RPBE": [0.6, 0.5, 0.4]}}, "backward": {"rev-vdW-DF2_zero_point_change_to_the_top_eV": -0.01, "rev-vdW-DF2_prefactor_over_the_top_at_300_°C_per_s": "1.0e+13", "log10_rate_constant_per_s": {"rev-vdW-DF2": [0.9, 3.1, 4.6], "r²SCAN+rVV10": [0.5, 2.7, 4.3], "optB88-vdW": [1.0, 3.1, 4.6], "RPBE": [0.7, 2.9, 4.4], "range": [0.5, 0.4, 0.3], "range_without_RPBE": [0.5, 0.4, 0.3]}}}, "in_rev-vdW-DF2": {"apart": {"Mo(N(CH3)2)3(NH)*": "Mo to 4 Mo; N to 1 Mo (×3)", "Mo(N(CH3)2)3N*": "Mo to 4 Mo; N to 1 Mo (×3)", "H*": "H to 4 Mo"}, "along_the_path": {"before": {"eV_against_the_top_on_the_structures_mesh": -0.96, "parting_N29–H30_Å": 1.03, "bonded": "Mo to 4 Mo; N to 1 Mo (×3)"}, "top": {"eV_against_the_top_on_the_structures_mesh": 0.0, "parting_N29–H30_Å": 1.4, "bonded": "Mo to 4 Mo; N to 1 Mo (×3); H to 1 Mo"}, "after": {"eV_against_the_top_on_the_structures_mesh": -1.12, "parting_N29–H30_Å": 3.04, "bonded": "Mo to 4 Mo; N to 1 Mo (×3); H to 4 Mo"}}, "at_the_top": {"bonds_to_the_slab_Å": {"Mo1–Mo(s)": [2.9, 2.91, 2.94, 3.03], "N6–Mo(s)": [2.15], "N15–Mo(s)": [2.15], "N29–Mo(s)": [2.1], "H30–Mo(s)": [1.85]}, "own_bonds_Å": {"Mo1–N6": 2.25, "C2–N6": 1.47, "N6–C7": 1.47, "Mo1–N15": 2.23, "C11–N15": 1.47, "N15–C16": 1.47, "Mo1–N24": 2.0, "C20–N24": 1.45, "N24–C25": 1.45, "Mo1–N29": 1.79}, "bader_charge_e": -0.94, "bader_charges_e": {"Mo1": 1.46, "C2": 0.31, "N6": -1.09, "C7": 0.32, "C11": 0.31, "N15": -1.09, "C16": 0.31, "C20": 0.34, "N24": -1.06, "C25": 0.34, "N29": -0.99}, "work_function_eV": {"clean": 4.16, "with_it": 3.66}, "d_band_centre_of_the_bonded_atoms_when_clean_eV": -0.31, "largest_move_of_a_slab_atom_Å": 0.2, "wavenumbers_cm-1": "1243i 50 55 67 94 106 130 136 143 152 167 200 203 212 216 246 262 271 273 283 303 305 315 318 344 351 358 415 442 454 511 515 523 528 756 907 914 935 1009 1009 1038 1051 1054 1056 1095 1105 1107 1109 1110 1150 1189 1190 1226 1360 1362 1381 1385 1386 1400 1404 1407 1411 1412 1420 1421 1426 1429 1434 1436 1437 1442 1453 2761 2772 2788 2799 2835 2845 2866 2874 2905 2909 2918 2919 2944 2990 3046 3048 3050 3054", "structure_Å": "Mo1 0.00 0.00 1.90; C2 -1.14 -2.91 2.54; H3 -1.12 -2.88 3.65; H4 -2.06 -2.42 2.21; H5 -1.16 -3.99 2.24; N6 0.05 -2.24 1.98; C7 1.22 -2.85 2.63; H8 1.31 -3.92 2.34; H9 1.12 -2.81 3.73; H10 2.14 -2.34 2.34; C11 -1.16 2.86 2.59; H12 -1.21 3.94 2.31; H13 -2.08 2.36 2.27; H14 -1.11 2.82 3.69; N15 0.02 2.23 1.99; C16 1.20 2.84 2.63; H17 2.12 2.35 2.31; H18 1.12 2.77 3.73; H19 1.26 3.92 2.36; C20 2.53 0.01 3.71; H21 2.88 0.90 4.28; H22 2.90 -0.88 4.25; H23 3.01 0.03 2.72; N24 1.09 -0.01 3.58; C25 0.41 -0.05 4.86; H26 0.70 -0.95 5.45; H27 0.66 0.83 5.49; H28 -0.68 -0.07 4.73; N29 -1.79 -0.03 1.86; H30 -3.01 -0.40 1.29; Mo(s) -2.03 0.01 -0.22; Mo(s) 2.12 0.02 -0.26; Mo(s) 0.16 -2.04 -0.16; Mo(s) 0.11 2.06 -0.15"}}, "notes": ["Whatever has over nine atoms other than H is in a wider cell than the rest. Each energy is taken against its own cell's clean slab."], "run_times": ["a search for a fragment's poses with the learned potential PET-MAD (192 atoms): 2,422 s on 16 vCPUs (Intel Xeon).", "a search for a step's saddles with the learned potential PET-MAD (192 atoms): 2,416 s on 16 vCPUs (Intel Xeon).", "rev-vdW-DF2 search for a saddle and its ends in our DFT code, with the learned potential PET-MAD choosing the steps (192 atoms): 2,710 s on 16 vCPUs (AMD EPYC).", "rev-vdW-DF2 relaxation of a slab in our DFT code (162 atoms): 446 s on 16 vCPUs (Intel Xeon).", "rev-vdW-DF2 single point on a slab in our DFT code, with a search for lower electronic states, 3 runs (162 to 192 atoms): 199 to 755 s each on 16 vCPUs (AMD EPYC, Intel Xeon).", "r²SCAN+rVV10 single point on a slab in our DFT code, with a search for lower electronic states, 2 runs (162 to 192 atoms): 422 to 519 s each on 16 vCPUs (Intel Xeon).", "optB88-vdW single point on a slab in our DFT code, with a search for lower electronic states, 2 runs (162 to 192 atoms): 121 to 139 s each on 16 vCPUs (AMD EPYC).", "RPBE single point on a slab in our DFT code, with a search for lower electronic states, 2 runs (162 to 192 atoms): 101 to 236 s each on 16 vCPUs (Intel Xeon).", "searches for saddles and their ends with a learned potential, and not DFT (192 atoms): 19 s on one shared H100.", "rev-vdW-DF2 force constants of an adsorbate by finite differences in our DFT code, 5 runs (192 atoms): 2,143 to 5,465 s each on 16 vCPUs (AMD EPYC, Intel Xeon)."]}